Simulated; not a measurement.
{"formula": "BaSiO3", "space_group": "R-3m", "property": "large polarons", "method": {"name": "r²SCAN, by Fröhlich's model and Feynman's solution of it, from the band masses, the Born charges and the vibrations at Γ", "program": "dft", "known_error": "In our tests on six simple semiconductors and halides, the electrons' coupling lay within 20% of the value that follows from measurements in five (listed by Devreese, arXiv:cond-mat/0004497) and was half of it in CuCl (whose measured phonon we took from memory), and holes, edges of d or f bands and compounds of Pb, Bi or Po weren't tested."}, "notes": ["Masses are in electron masses, at the polar phonons' energy from each band edge, and α is the Fröhlich coupling. The model leaves out short-range forces, which can trap a carrier whatever its α.", "Here k is in the reciprocal vectors of the cell that is given.", "The remaining notes are on the crystal's structure and ground state.", "A real form can lie above another if it is made at high pressure or temperature. DFT can also misrank two forms, as r²SCAN puts rutile above anatase, and hcp Co above bcc.", "The gap in r²SCAN is typically 20 to 30% too narrow, by our tests."], "caution": "Some of these results are doubtful; see the notes after them.", "structure": {"cell": {"a": 5.552, "c": 19.967}, "sites": [["Ba", "3a", 0, 0, 0], ["Ba", "6c", 0, 0, 0.2135], ["Si", "3b", 0, 0, 0.5], ["Si", "6c", 0, 0, 0.3806], ["O", "9e", 0.5, 0, 0], ["O", "18h", 0.1413, 0.8587, 0.5583]], "relaxed_in": "r²SCAN", "starting_structure": "a calculated one from the Materials Project"}, "values": {"electron_frohlich_coupling": 2.17, "electron_polaron_binding_meV": 157, "electron_polaron_mass_m_e": 0.66, "hole_frohlich_coupling": 4.73, "hole_polaron_binding_meV": 356, "hole_polaron_mass_m_e": 7.2, "mean_longitudinal_polar_phonon_meV": 70}, "ground_state": {"method": "r²SCAN", "program": "dft", "energy_above_hull_meV_per_atom": 256, "magnetic_order": "none"}, "notes_on_the_results": {"notes": ["ε∞ is 3.66 and ε₀ is 23.8, and 1/ε∞ − 1/ε₀, as a mean over directions, is 0.230. The longitudinal polar modes that screen most lie between 36 and 100 meV.", "Electrons, at Γ: the conductivity mass is 0.43, and α uses ⟨√m⟩² = 0.44. Summed over the polar modes, α is 2.17, and with a mean phonon of 70 meV the length √(ħ/2mω) is 11.1 Å. The polaron is bound by 157 meV, and its mass is 0.66.", "Holes, at the zone-boundary point k = (0, 0, 1.5): the conductivity mass is 2.1, and α uses ⟨√m⟩² = 2.1. Summed over the polar modes, α is 4.73, and with a mean phonon of 70 meV the length √(ħ/2mω) is 5.1 Å. The polaron is bound by 356 meV, and its mass is 7.2. So heavy a carrier, with so short a length, may really be a small polaron, which this model doesn't describe.", "The remaining notes are on the crystal's structure and ground state.", "The crystal lies 256 meV per atom above another structure of this formula, one from the Materials Project in space group C2/c."]}, "run_times": {"this_property": ["r²SCAN DFPT Γ-point phonons, permittivity and Born charges with their ground state (15 atoms, 4×4×4 k-mesh, further k-points of its own for the field's response): 27 s on 16 vCPUs (AMD EPYC).", "r²SCAN single point with band energies, 2 runs (15 atoms, 4×4×4 k-mesh, bands at 56 k-points): 14 to 15 s each on 4 vCPUs (AMD EPYC).", "Together these used 9.1 vCPU-minutes."]}}